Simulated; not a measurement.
{"formula": "SrAs3", "space_group": "C2/m", "property": "Seebeck coefficient against doping and temperature", "of": {"carriers": "electrons"}, "method": {"name": "Boltzmann equation at a constant relaxation time, on HSE06's bands with spin–orbit coupling, as our own script fitted them to its levels and r²SCAN's", "program": "The DFT code and BoltzTraP2 26.3.1", "known_error": "In our tests on five undoped semimetals at 300 K, it had the wrong sign in two, and missed the measured coefficients by 8 to 79 μV/K, while it gave another, Fe₂VAl, a false gap of about 1 eV. In later tests with the DFT code on ScAs and WSi₂, whose bands overlap by over 1 eV, it had the right signs, and missed their small coefficients by up to 7 μV/K. Our only test on a doped crystal whose bands overlap by over 0.1 eV in r²SCAN was Cu₃SbSe₄, which is really a semiconductor, and there it missed measured coefficients by up to 370 μV/K."}, "notes": ["BoltzTraP2 interpolated the bands from 683 k-points that symmetry leaves distinct, and misses further points near the edges by about 2 meV.", "The undoped values hang on the gap, and the coefficient above all on the assumption that electrons and holes have the same relaxation time.", "Each mass is that of one parabolic band with as many electrons and the same conductivity or Seebeck coefficient. Those are of the electrons alone, and count the undoped crystal's own among them.", "The values without an axis are for grains of all orientations side by side. In so low a symmetry the axes are the conductivity's principal ones, which are found anew at each doping and temperature.", "While one sign of carrier conducts, the coefficient depends on how the relaxation time changes with energy, and not on its length. The second set of values has scattering in proportion to the density of states, which in doped crystals missed measurements by more, nearly always falling short, and sometimes had the wrong sign.", "Doping only moves the Fermi level in the static crystal's bands, which is crude at 10²¹ per cm³. Phonon drag and polarons are left out, and whether the crystal can be so doped or so heated isn't calculated."], "caution": "Some of these results are doubtful; see the notes after them.", "values": {"seebeck_coefficient_microvolt_per_K": null}, "structure": {"cell": {"a": 9.61, "b": 7.674, "c": 5.88, "beta": 112.77}, "sites": [["Sr", "4i", 0.1634, 0, 0.3344], ["As", "4i", 0.4962, 0, 0.7873], ["As", "8j", 0.1387, 0.2324, 0.8059]], "relaxed_in": "r²SCAN+rVV10", "starting_structure": "a calculated one from the Materials Project"}, "ground_state": {"method": "r²SCAN+rVV10", "program": "dft", "energy_above_hull_meV_per_atom": 0, "magnetic_order": "none"}, "notes_on_the_results": {"notes": ["The fit to HSE06's levels misses by more than our check allows. So the figures are only a guide, and aren't counted as this crystal's values.", "The bands are r²SCAN's, corrected by a fit to HSE06's own levels at 64 k-points. Near the edges the fit misses a point that is left out of it by about 30 meV, on average.", "The bands have a gap of 0.02 eV, against an overlap of 0.23 eV in r²SCAN with spin–orbit coupling. A narrow gap or an overlap can change much with the method, and these results with it. HSE06 was made self-consistent on a thin k-mesh, which can widen a narrow gap by about 0.05 eV.", "Within 0.3 eV of their bottom, the conduction bands have minima at the zone-boundary point k = (1, 0, 0) (one valley) and at the zone-boundary point k = (0, 0, 0.5) (one valley, 0.06 eV higher). Here k is in the reciprocal axes of the conventional cell. Near the conduction band's bottom the fit misses one of HSE06's own levels by 42 meV, so a valley there may be only the fit's, and the electrons' masses and coefficients may be well off. Valleys with a barrier of under 15 meV between them count as one.", "If the real crystal has a gap, even HSE06 may leave it too narrow or closed, since the structure was relaxed without one, which can move the bonds that set it.", "The undoped crystal's own electrons and holes change the coefficient by 10 μV/K or more up to 10¹⁹ per cm³ at 300 K, up to 10²⁰ at 600 K and up to 10²⁰ at 900 K, and the second set's often at heavier doping and lower temperature too. Those values, of which some even have their sign reversed, hang on the gap, and on giving electrons and holes the same relaxation time.", "The highest power factor is sought among the dopings of 10¹⁷ to 10²¹ per cm³ that give the coefficient the carriers' own sign, and leave the Fermi level within 0.5 eV of the gap. At 600 and 900 K it is still rising at one of those limits. At 600 and 900 K its coefficient is under 100 μV/K in size, so the carriers' own conduction of heat would leave a poor thermoelectric."]}, "run_times": {"this_property": ["r²SCAN single point (8 atoms, 48 k-points): 7 s on 4 vCPUs (AMD EPYC).", "r²SCAN single point (8 atoms, 500 k-points): 12 s on 16 vCPUs (AMD EPYC).", "r²SCAN single point with band energies (8 atoms, 245 k-points, bands at 310 k-points): 18 s on 16 vCPUs (AMD EPYC).", "r²SCAN single point with band energies, 2 runs (8 atoms, 245 k-points): 17 s (bands at 10 k-points) and 18 s (bands at 24 k-points) on 4 vCPUs (AMD EPYC).", "r²SCAN+SOC single point with band energies, 10 runs (8 atoms, 288 k-points): from 22 s (bands at 10 k-points) to 46 s (bands at 125 k-points) on 16 vCPUs (AMD EPYC), summing to 5.7 min.", "Gaussian-process model of a hybrid's correction to the bands, 5 runs: 1 s each on 4 vCPUs (Intel Xeon), summing to 5 s.", "HSE06+SOC single point with band energies, 4 runs (8 atoms, 3×3×3 k-mesh, light settings): from 74 s to 97 s (both of those: bands at 12 k-points) on 16 vCPUs (AMD EPYC), summing to 5.7 min.", "BoltzTraP2, band interpolation and Boltzmann transport (8 atoms, 4 bands, 683 irreducible k-points): 25 s on 4 vCPUs (Intel Xeon).", "BoltzTraP2, band interpolation and search for valleys (8 atoms, 4 bands, 683 irreducible k-points): 23 s on 4 vCPUs (Intel Xeon).", "Together these used 3.3 vCPU-hours."]}}